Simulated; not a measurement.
{"formula": "CaAgAuSi2", "space_group": "I-4m2", "property": "Bader charges", "method": {"name": "r²SCAN, with Bader's analysis of the density", "program": "our DFT code", "known_error": "In our tests on over 100 crystals, our DFT code's and VASP's mean charges of an element differed by 0.01 e in the median, and by about 0.3 e at most, in perchlorates, where our DFT code's match a calculation with all the electrons."}, "notes": ["A Bader charge is not an oxidation state: in a salt it's usually smaller, and in an alloy it also counts how the atoms share the space.", "Our own script averages the atoms' charges, and gives any maximum of the density on a bond between two like atoms of a non-metal or metalloid to those atoms.", "Electrons between the atoms, as in an electride, count as an atom's unless the density has a maximum there.", "The values leave out spin–orbit coupling."], "structure": {"cell": {"a": 4.284, "c": 10.289}, "sites": [["Ca", "2a", 0, 0, 0], ["Ag", "2c", 0, 0.5, 0.25], ["Au", "2d", 0, 0.5, 0.75], ["Si", "4e", 0, 0, 0.3884]], "relaxed_in": "r²SCAN", "starting_structure": "a calculated one from the Open Quantum Materials Database"}, "values": {"mean_charges_e": {"Ca": 1.43, "Ag": -0.3, "Au": -0.94, "Si": -0.1}, "mean_basin_volumes_Å3": {"Ca": 13.8, "Ag": 19.5, "Au": 24.1, "Si": 18.5}}, "ground_state": {"method": "r²SCAN", "program": "our DFT code", "energy_above_hull_meV_per_atom": 30, "magnetic_order": "none"}, "run_times": {"this_property": ["Our DFT code, r²SCAN single point with Bader charges (5 atoms, 972 k-points): 13 s on 4 vCPUs (AMD EPYC)."]}}